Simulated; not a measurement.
{"formula": "Cu2MgO4", "space_group": "I4_1/a", "property": "point defect", "of": {"defect": "Cu on Mg's site"}, "method": {"name": "r²SCAN supercell at one k-point, searched from several starting structures in PBEsol, relaxed in VASP, given its energies by single points in our DFT code, corrected for its size, and set against HSE06's band edges", "program": "VASP 6.6.1 for the supercells' structures, with our DFT code for their energies, our DFT code for the band edges and the permittivity, and pydefect 0.10.1 for the correction", "known_error": "This sort of defect wasn't checked systematically, but donors' levels deeper than 0.1 eV were 0.4 eV from measured ones on average, and anion vacancies' 0.6 eV; formation energies were 0.5 eV off for Schottky and Frenkel pairs, nearly all in halides, and a like calculation of neutral oxygen vacancies was 0.8 eV off. All those tests but the oxygen vacancies' had VASP's energies for the supercells, and not our DFT code's. The cells weren't relaxed again in our DFT code, which would usually change the energies only slightly."}, "notes": ["Charges from +3 to −1 were calculated, in a supercell of 84 atoms whose images lie 9.7 Å apart. There, at one mean-value k-point, away from Γ, VASP relaxed 21 defect structures with PBEsol, and then, with r²SCAN, the best at each charge that the defect held. A relaxation stops, often at its first step in the second functional, once it is predicted to gain under 4 meV more in the first or 8 meV in the second, and that gain is counted. One that runs out of steps may have up to 50 meV left. The size correction (after Kumagai and Oba) uses a static permittivity of 11 to 24 by axis.", "Each charge's spin was chosen at a k-point that splits degenerate levels, and in PBEsol unless another came close there, so a higher one may be the true one. Only the nearest neighbours are listed, so longer bonds may be left out.", "The remaining notes are on the crystal's structure and ground state.", "In our tests on oxides and fluorides of Cu or Ag that is beyond divalent, the gap in r²SCAN was typically 45 to 65% narrower than HSE06's, which may itself be too wide."], "caution": "Some of these results are doubtful; see the notes after them.", "structure": {"origin_choice": 2, "cell": {"a": 5.368, "c": 9.313}, "sites": [["Cu", "8c", 0, 0, 0], ["Mg", "4b", 0, 0.25, 0.625], ["O", "16f", 0.1569, 0.0468, 0.8272]], "relaxed_in": "r²SCAN", "starting_structure": "a calculated one from the Materials Project"}, "values": {"host_band_gap_eV": 2.12, "stable_charges": null, "transition_levels": [{"charges": "+3/+1", "above_valence_band_eV": null, "below_conduction_band_eV": null}, {"charges": "+1/0", "above_valence_band_eV": null, "below_conduction_band_eV": null}], "formation_energy_with_fermi_level_at_valence_band_top_eV": {"+3": null, "+1": null, "0": 0.67}, "formation_energy_with_fermi_level_in_mid_gap_eV": null, "growth_for_these_energies": {"chemical_potentials_from_elements_at_0_K_eV": {"Cu": -1.56, "Mg": -5.95}, "in_equilibrium_with": ["the phases into which the crystal would decompose, in its place", "solid Cu₃O₄ (structure by analogy)", "solid MgO from the Materials Project"]}, "unpaired_electrons": {"+3": null, "+1": 2, "0": 1}}, "ground_state": {"method": "r²SCAN", "program": "our DFT code", "energy_above_hull_meV_per_atom": 12, "magnetic_order": "none"}, "notes_on_the_results": {"notes": ["Aligned by the mean electrostatic potential, HSE06's valence-band top lies 0.93 eV below r²SCAN's, and its conduction-band bottom 0.33 eV above r²SCAN's, whose gap is 0.86 eV with the supercell's settings. Unless it is said below, a deep level stays put while those edges move, so its depth changes by that edge's shift.", "The formation energies and levels are from single points in our DFT code with r²SCAN, at the same k-point, on the structures that VASP relaxed: the perfect cell's and the defect's at charges of +3, +2, +1, 0 and −1. The elements' energies are our DFT code's too, as the chemical potentials are. The structures, the spins, the orbitals that decide which states count and the relaxation that follows a capture are VASP's. So are r²SCAN's own gap and band edges above.", "No negative state was found to be stable in the gap (though the crossing (0/−1) lies only 0.13 eV inside the conduction band).", "At a charge of +1, with two unpaired electrons and 40% of the atoms' spin on one Cu, it has 8 O at 2.07 to 2.36 Å, where Mg had 8 O at 2.19 to 2.33 Å. At a charge of 0, with one unpaired electron and 57% of the atoms' spin on one Cu, it has 7 O at 2.03 to 2.53 Å, where Mg had 8 O at 2.19 to 2.33 Å (of which 1 O is now 2.54 Å away). At a charge of +3, with two unpaired electrons and 40% of the atoms' spin on one Cu, it has 7 O at 1.93 to 2.48 Å, where Mg had 8 O at 2.19 to 2.33 Å (of which 1 O is now 2.80 Å away), and lies 0.4 Å off the site, and one O atom has moved 0.8 Å off its site, and two O have formed a bond of 1.52 Å.", "By these energies the crystal can't form from O₂ at 1000 K and 1 bar (−1.10 eV for O), so, of the growths that its competing phases allow, the one that needs the least of that gas is taken, whether or not it is the best. These energies put the crystal 10 meV per atom above its competing phases of other formulas, which is within the functional's error, so it is taken as level with them, which narrows the chemical potentials' range or fixes them.", "The following capture's numbers are only for information, and aren't settled, since the energy of one of its two charges isn't. At a charge of 0 the defect can capture a hole from the valence-band top, which frees 1.21 eV. The atoms then move, by 1.7 amu^½ Å in mass-weighted distance, and give 0.17 eV to phonons, so the emission peaks at 1.04 eV. Of that relaxation, 0.07 eV is the correction for the cell's size, mostly for the ions' polarisation beyond it. The motion and its forces are only those within the cell. By the forces that set off that motion, the phonons' mean energy is 43 meV. That makes the band 0.20 eV wide at half its height in the cold, and 0.24 eV at 300 K. The classical barrier to capture and the Huang–Rhys factor are too sensitive to the small forces that were left on the initial structure to be given. Any error in HSE06's gap passes into these energies. Stiff modes rule the phonons' mean energy, so a Huang–Rhys factor made from it would be a lower bound. This isn't the light of a transition within Cu's own d or f shells, which wasn't calculated. In our tests in GaN, this method's emission peaks were 0.15 to 0.9 eV too low.", "Where Cu has a partly filled d or f shell, its levels are less sure, since r²SCAN misplaces such a shell. At a charge of +3 a state with four unpaired electrons lay lowest in PBEsol, but had some of its charge in a band. So the one that was kept, with two unpaired electrons, may be an excited state, and that charge more stable than it seems.", "This method gives each carrier all of its band edge's move from r²SCAN to HSE06, or none of it, though a carrier may really take a part. Carriers that several atoms near the defect share are given none, which may leave the calculated state too low at a charge of +3, +2 and +1. Carriers in a wide orbital are given all of it, which raises the calculated state by 0.9 eV at a charge of +2, and may be too much. So the energy at a charge of +3, +2 or +1 turns on that, and isn't settled. That leaves the list of stable charges and the levels (+3/+1) and (+1/0) unsettled.", "These numbers aren't settled, and are only for information. The charges that came out stable are +3, +1 and 0. With the Fermi level at the valence-band top, the formation energy came out at −0.90 eV at a charge of +3, −0.17 eV at +2, −0.54 eV at +1 and 2.92 eV at −1. Counted from the valence-band top, the runs put the level (+3/+1) at 0.18 eV and the level (+1/0) at 1.21 eV. In mid-gap the formation energy came out at 0.52 eV.", "The remaining notes are on the crystal's structure and ground state.", "The crystal's relaxation moved far from the starting structure."]}, "run_times": {"this_property": ["Our DFT code, r²SCAN single point, 7 runs: from 6 s (14 atoms, 75 k-points) to 1.7 min (84 atoms, 1 k-point, spin-polarised, charged cell) on 4 vCPUs, summing to 6.9 min.", "Our DFT code, HSE06 single point with band energies (14 atoms, 5×5×5 k-mesh, bands at 1 k-point): 52 s on 16 vCPUs (AMD EPYC).", "Our DFT code, r²SCAN single point with band energies (14 atoms, 128 k-points, bands at 4 k-points): 9 s on 4 vCPUs (AMD EPYC).", "Our DFT code, r²SCAN DFPT Γ-point phonons, permittivity and Born charges with their ground state (14 atoms, 6×6×6 k-mesh, further k-points of its own for the field's response): 41 s on 16 vCPUs (AMD EPYC).", "pydefect, finite-size charge corrections, 26 runs: 2 to 4 s each on 4 vCPUs (AMD EPYC), summing to 73 s.", "Its runs, timed or not, include those on the perfect crystal, and any on an element, but not those behind its hull of competing phases."]}}